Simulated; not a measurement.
{"series": "Capture at the levels of Na_C in diamond", "what_changes": "the charge", "about": "These values are gathered from the members' own records, and the series may have further members that aren't given here. A pair of members is compared in the methods that have both. The methods disagree on it if two put it in opposite orders, each by more than any stated margin, and it's otherwise too close to tell if one is within that margin. Signs are counted likewise. A percentage is null where the mean size is within the margin. Agreement between methods doesn't show that they're right.", "quantities": [{"quantity": "the level above the valence band, in eV", "methods_and_checks": ["DFT, in supercells of 120 to 224 sites, with the screened hybrid HSE06, r²SCAN with 1/ε∞ of exact exchange (DD-r²SCAN), the middle-range hybrid HISS and plain r²SCAN. Each has its own band edges and its own curves, along the line between the two charges' minima. A small v is a vacancy. HSE06's levels passed their lab check, missing 55 measured ones, mostly in Si, Ge and GaN, by 0.13 eV on average (10% of the gap), while HISS's and r²SCAN's failed it. HSE06's differences within a host missed by 0.14 eV, nearly their own mean size, its only three in oxides were about 0.4 eV too shallow, and no gate oxide or silicon nitride was checked."], "members": [{"member": "(0/-1)", "note": "Its own record has further notes.", "HSE06": 3.29, "DD-r²SCAN": 3.43, "HISS": 3.64, "r²SCAN": 2.79}, {"member": "(-1/-2)", "note": "Its own record has further notes.", "HSE06": 4.06, "DD-r²SCAN": 4.24, "HISS": 4.49, "r²SCAN": 3.58}, {"member": "(-2/-3)", "note": "Its own record has further notes.", "HSE06": 4.8, "DD-r²SCAN": 5.0, "HISS": 5.28, "r²SCAN": 4.3}], "agreement": {"margin": 0.03, "all methods": {"on_each_member's_sign": {"disagree": 0}, "on_each_pair's_order": {"disagree": 0}}, "DD-r²SCAN against HSE06": {"on_each_member's_sign": {"disagree": 0}, "on_each_pair's_order": {"disagree": 0}, "mean_difference": 0.173, "mean_absolute_difference_as_percent_of_the_mean_size": 4.3, "mean_absolute_difference_in_changes_between_members_as_percent_of_their_mean_size": 4.0}, "HISS against HSE06": {"on_each_member's_sign": {"disagree": 0}, "on_each_pair's_order": {"disagree": 0}, "mean_difference": 0.42, "mean_absolute_difference_as_percent_of_the_mean_size": 10.4, "mean_absolute_difference_in_changes_between_members_as_percent_of_their_mean_size": 8.6}, "r²SCAN against HSE06": {"on_each_member's_sign": {"disagree": 0}, "on_each_pair's_order": {"disagree": 0}, "mean_difference": -0.493, "mean_absolute_difference_as_percent_of_the_mean_size": 12.2, "mean_absolute_difference_in_changes_between_members_as_percent_of_their_mean_size": 1.3}}}, {"quantity": "the mean of the two charges' relaxation energies, in eV", "methods_and_checks": ["DFT, in supercells of 120 to 224 sites, with the screened hybrid HSE06, r²SCAN with 1/ε∞ of exact exchange (DD-r²SCAN), the middle-range hybrid HISS and plain r²SCAN. Each has its own band edges and its own curves, along the line between the two charges' minima. A small v is a vacancy. These missed their lab check: 20 in HSE06, mostly in GaN, were too large by 0.17 eV on average (53% of their mean), as an offset and not a factor, though changes within a host were good to 28%."], "members": [{"member": "(0/-1)", "note": "Its own record has further notes.", "HSE06": 0.11, "DD-r²SCAN": 0.15, "HISS": 0.17, "r²SCAN": 0.06}, {"member": "(-1/-2)", "note": "Its own record has further notes.", "HSE06": 0.1, "DD-r²SCAN": 0.14, "HISS": 0.16, "r²SCAN": 0.04}, {"member": "(-2/-3)", "note": "Its own record has further notes. r²SCAN's rests on an extended curve.", "HSE06": 0.11, "DD-r²SCAN": 0.14, "HISS": 0.15}]}]}